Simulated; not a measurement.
{"material": "amorphous SiO₂/largely crystalline HfO₂ with an oxide layer of Dy, at 3.6×10¹⁴ cations/cm²", "family": "thinner and thicker dipole layers between amorphous silica and largely crystalline hafnia", "design": {"dopant": "Dy", "codopant": null, "share": 50, "cations": 4}, "added_cations_1e14_per_cm2": {"Dy": 3.63}, "method": "Learned potentials made this structure. NEP89 quenched the two films, and PET-MAD relaxed them, and then, with every mass set to 25 u, melted the middle of the stack at 5000 K, held it at 3200 K for 4.5 ps, cooled it to 1400 K in 9 ps and then to 100 K, and relaxed it. r²SCAN in our DFT code at 500 eV (PAW, Γ point, dipole correction) then relaxed it for up to 12 steps, towards 0.12 eV/Å. Atoms tagged 0 stayed where the potentials put them, and those tagged 2 moved as one body. The undoped stacks' and crystalline oxides' values were calculated beforehand in our DFT code, with the same PAW files. A threshold shift is the vacuum step of a blank, which is the same stack with a layer of HfO₂, less this stack's. The learned potential is poor for open 4f shells, so it melted Y in place of Dy, and only the DFT relaxation tells the two apart. There Dy is trivalent, with its 4f electrons held in the core, so their levels are left out of the gap. The blank's layer has as many cations as this one. What HSE06 adds to the blank is taken from a blank with eight. No cell was tested for whether bonds still join the silica to the hafnia.", "check_against_measurements": "At this dose the method failed its check. With La, Al and Y, mean shifts from the blank were 0.165 V off, where predicting no shift gives 0.166, though the three came out in the measured order. From the stack with no layer, which wasn't the check's zero, they were 0.05 V off. The measured values were interpolated or scaled from other doses, and the other elements and quantities are unchecked at this one. Measured with Dy alone, in other stacks: about −0.25 V from a 1 nm cap, of which an unknown share reached the interface (Van Elshocht et al., Journal of Vacuum Science and Technology B 27, 209, 2009).", "limits": "There is no silicon channel, gate metal or fixed charge, and the layer was put at the interface by hand. The potentials have no explicit long-range electrostatics. PET-MAD's energies favour large dipoles more than r²SCAN's do, so it probably exaggerates differences between layers. The slab's free faces can set its gap. The melt's height is fixed by an assumed volume for each oxide, which the added thickness mostly repeats.", "note": "This is one small glass. Its step scatters from glass to glass by 0.6 to 1.2 V, depending on the layer, so only the mean of many is a prediction. A state's shares are as our DFT code divides it among the atoms, and another division would give other shares.", "caution": "Some of these results are doubtful; see the notes after them.", "zero_of_the_shifts": "The blank only adds HfO₂ to HfO₂, which should shift nothing, yet its vacuum step lies 0.21 ± 0.05 V from that of the stack with no layer, for an unknown cause. So the zero of these shifts is unsure by about that much, and those from the blank were mostly more negative than the measured ones. This layer's mean shift is negative from the blank and positive from the stack with no layer, so the calculation doesn't show which way it moves a threshold.", "threshold_shift_of_all_cells_V": {"mean": -0.096, "standard_error": 0.072, "cells": 127, "mean_from_the_stack_with_no_layer": 0.116}, "r2SCAN": {"vacuum_step_hafnia_less_silica_eV": -2.151, "slab_gap_eV": 4.126, "highest_filled_state_shares": {"Si": 0.03, "O": 0.95, "Hf": 0.0, "Dy": 0.01}, "lowest_empty_state_shares": {"Si": 0.0, "O": 0.4, "Hf": 0.6, "Dy": 0.0}, "threshold_shift_V": 1.14, "largest_force_left_eV_per_angstrom": 0.078, "dopants": {"Dy": {"effective_coordination_number": 4.79, "oxygen_bond_angstrom": 2.205, "share_of_its_oxygens_on_Si": 0.4, "share_of_its_oxygens_on_Hf": 0.6}}, "Si_O_Si_bridges": 43, "oxygens_on_one_Si": 10, "O_O_bonds": 0}, "structure_from_the_learned_potentials": {"cell_angstrom": [10.5, 10.5, 28.0], "elements": "Si O Si Si Si O O O O Si O O Si O O O O O Si O O Si O O Si Si O Si O Si O O O O Si O O Si O Si O O O Si Si O Si Si Si O Si O O O Si O O O O O O O O Si O O O O O Si O O Hf O Hf O O O O O O Hf O O O Hf Hf O Hf O O Hf Hf Hf O O Hf O Hf O O Hf Hf Hf O Hf O O O Hf O O Hf Hf Hf O O O O O O Hf O O Hf O O O O O O O O O O Hf O O Hf Hf O O O O O Dy O Dy O O O Dy Dy O", "tags": "0000100111000100000111001101100111011011100001101100001110011011110010002212121222122121222221112111211221222211221221211221112222211111121111111111111111", "positions_angstrom": [[8.664, 9.329, 6.414], [10.185, 8.838, 6.353], [7.684, 6.596, 6.267], [7.259, 2.282, 8.693], [1.347, 6.45, 14.041], [2.057, 10.131, 6.335], [5.978, 1.662, 7.899], [3.319, 5.262, 11.76], [5.167, 7.174, 12.442], [2.859, 2.38, 9.27], [9.453, 3.037, 5.42], [3.985, 9.291, 7.81], [4.941, 5.082, 6.44], [10.089, 10.323, 9.749], [10.035, 4.465, 7.669], [1.264, 8.725, 8.399], [8.048, 9.364, 7.934], [1.68, 3.224, 8.466], [7.469, 8.053, 8.733], [5.45, 1.449, 14.32], [3.829, 7.315, 10.022], [3.212, 0.081, 11.084], [6.226, 5.941, 5.924], [8.746, 0.332, 5.804], [5.347, 4.4, 9.347], [4.43, 6.367, 11.24], [8.416, 2.32, 7.578], [9.09, 0.674, 10.739], [4.158, 3.308, 9.512], [5.539, 1.998, 6.353], [4.389, 0.881, 6.083], [9.398, 3.057, 13.574], [0.047, 7.829, 10.464], [7.858, 1.378, 9.907], [3.386, 0.126, 7.124], [2.685, 1.609, 10.69], [0.432, 5.206, 10.082], [2.026, 5.938, 6.288], [8.548, 10.272, 11.952], [3.922, 1.544, 13.762], [6.806, 3.719, 9.219], [6.88, 1.986, 5.43], [7.811, 8.13, 5.666], [4.512, 8.522, 9.111], [0.859, 4.606, 8.583], [10.062, 1.886, 11.291], [0.133, 2.386, 12.706], [1.22, 8.806, 6.777], [2.705, 4.229, 12.856], [5.553, 5.394, 10.583], [9.922, 4.499, 6.04], [8.8, 5.603, 5.645], [1.813, 5.718, 7.888], [5.887, 7.891, 8.593], [0.055, 6.394, 11.182], [1.283, 3.526, 12.463], [3.659, 0.374, 12.64], [4.932, 5.23, 8.044], [3.539, 5.602, 5.822], [1.9, 9.637, 10.88], [2.128, 7.728, 14.664], [0.9, 5.006, 5.524], [4.414, 9.802, 10.255], [0.716, 9.164, 9.865], [7.752, 8.092, 10.268], [9.103, 6.277, 11.965], [4.967, 3.49, 6.129], [1.839, 7.519, 6.034], [10.453, 6.033, 14.736], [8.409, 1.913, 6.006], [7.998, 6.759, 7.881], [3.024, 1.074, 8.368], [6.261, 5.128, 21.054], [7.373, 3.379, 20.764], [4.74, 10.162, 18.486], [10.094, 10.376, 20.566], [0.368, 3.007, 16.576], [7.703, 1.63, 22.578], [2.956, 3.197, 17.448], [4.894, 1.626, 22.53], [10.093, 3.372, 20.562], [3.597, 10.376, 22.153], [3.776, 6.395, 16.577], [2.125, 10.375, 20.761], [7.374, 10.381, 20.764], [2.892, 8.38, 16.441], [1.009, 1.626, 21.043], [6.077, 5.034, 18.853], [1.011, 8.626, 21.046], [2.453, 8.627, 22.575], [2.452, 1.628, 22.569], [8.849, 3.376, 22.151], [1.011, 5.125, 21.044], [9.951, 3.29, 18.392], [5.684, 3.269, 16.798], [8.894, 8.611, 17.57], [6.262, 8.63, 21.052], [6.452, 7.006, 16.924], [10.148, 7.01, 18.341], [0.864, 5.013, 18.871], [4.845, 10.379, 20.57], [4.965, 6.869, 18.404], [2.263, 5.174, 17.365], [8.848, 10.378, 22.153], [7.705, 5.127, 22.58], [9.646, 1.689, 15.298], [10.147, 1.627, 22.522], [4.895, 5.127, 22.528], [2.123, 6.876, 20.762], [6.259, 1.629, 21.053], [6.12, 0.022, 17.024], [0.461, 1.252, 13.82], [3.597, 6.875, 22.154], [3.595, 3.376, 22.153], [9.987, 10.448, 18.379], [10.092, 6.875, 20.562], [4.895, 8.626, 22.525], [3.053, 10.452, 17.338], [2.452, 5.126, 22.574], [8.152, 0.35, 15.514], [5.361, 1.6, 18.952], [8.851, 6.876, 22.154], [7.705, 8.632, 22.579], [0.292, 0.346, 16.553], [4.695, 3.461, 18.519], [4.687, 8.707, 15.776], [4.844, 6.876, 20.569], [10.147, 5.124, 22.519], [4.844, 3.376, 20.57], [2.124, 3.378, 20.757], [10.147, 8.621, 22.522], [2.444, 5.161, 14.214], [0.574, 8.733, 18.972], [6.061, 8.641, 18.938], [2.919, 1.462, 15.038], [7.175, 8.877, 16.381], [3.565, 5.27, 18.805], [7.373, 6.88, 20.769], [6.561, 1.654, 15.891], [1.994, 1.539, 16.757], [0.878, 1.588, 18.856], [9.041, 5.157, 17.968], [8.137, 2.998, 15.866], [1.212, 6.94, 17.139], [7.18, 8.259, 14.515], [5.294, 6.903, 14.627], [1.12, 6.521, 12.419], [7.208, 4.876, 16.801], [3.773, 3.058, 13.147], [8.827, 1.627, 18.328], [3.578, 8.318, 18.419], [7.784, 8.339, 12.274], [8.799, 5.101, 13.768], [6.908, 5.41, 14.704]]}, "structure_after_r2SCAN": {"cell_angstrom": [10.5, 10.5, 28.0], "elements": "Si O Si Si Si O O O O Si O O Si O O O O O Si O O Si O O Si Si O Si O Si O O O O Si O O Si O Si O O O Si Si O Si Si Si O Si O O O Si O O O O O O O O Si O O O O O Si O O Hf O Hf O O O O O O Hf O O O Hf Hf O Hf O O Hf Hf Hf O O Hf O Hf O O Hf Hf Hf O Hf O O O Hf O O Hf Hf Hf O O O O O O Hf O O Hf O O O O O O O O O O Hf O O Hf Hf O O O O O Dy O Dy O O O Dy Dy O", "tags": "0000100111000100000111001101100111011011100001101100001110011011110010002212121222122121222221112111211221222211221221211221112222211111121111111111111111", "positions_angstrom": [[8.664, 9.329, 6.414], [10.185, 8.838, 6.353], [7.684, 6.596, 6.267], [7.259, 2.282, 8.693], [1.122, 6.274, 14.041], [2.057, 10.131, 6.335], [5.978, 1.662, 7.899], [3.576, 5.507, 12.29], [5.453, 7.347, 12.296], [2.838, 2.377, 9.262], [9.453, 3.037, 5.42], [3.985, 9.291, 7.81], [4.941, 5.082, 6.44], [10.084, 10.273, 9.696], [10.035, 4.465, 7.669], [1.264, 8.725, 8.399], [8.048, 9.364, 7.934], [1.68, 3.224, 8.466], [7.469, 8.053, 8.733], [5.694, 1.314, 13.936], [3.842, 7.32, 10.07], [3.227, 0.064, 10.997], [6.226, 5.941, 5.924], [8.746, 0.332, 5.804], [5.32, 4.384, 9.342], [4.545, 6.461, 11.29], [8.416, 2.32, 7.578], [9.137, 0.701, 10.656], [4.125, 3.311, 9.539], [5.539, 1.998, 6.353], [4.389, 0.881, 6.083], [9.677, 3.012, 13.32], [0.118, 7.811, 10.509], [7.848, 1.37, 9.894], [3.386, 0.126, 7.124], [2.653, 1.583, 10.664], [0.4, 5.177, 10.054], [2.026, 5.938, 6.288], [8.64, 10.376, 11.939], [4.11, 1.445, 13.611], [6.785, 3.711, 9.237], [6.88, 1.986, 5.43], [7.811, 8.13, 5.666], [4.512, 8.522, 9.111], [0.859, 4.606, 8.583], [10.169, 1.951, 11.006], [0.385, 2.39, 12.376], [1.22, 8.806, 6.777], [2.768, 4.22, 12.936], [5.48, 5.338, 10.613], [9.922, 4.499, 6.04], [8.8, 5.603, 5.645], [1.813, 5.718, 7.888], [5.887, 7.891, 8.593], [-0.009, 6.35, 11.128], [1.524, 3.545, 12.135], [3.783, 0.328, 12.489], [4.932, 5.23, 8.044], [3.539, 5.602, 5.822], [1.924, 9.616, 10.84], [1.996, 7.544, 14.53], [0.9, 5.006, 5.524], [4.446, 9.806, 10.199], [0.724, 9.145, 9.856], [7.797, 8.142, 10.252], [9.004, 6.275, 11.804], [4.967, 3.49, 6.129], [1.839, 7.519, 6.034], [10.159, 5.976, 14.656], [8.409, 1.913, 6.006], [7.998, 6.759, 7.881], [3.024, 1.074, 8.368], [6.374, 4.645, 20.608], [7.486, 2.895, 20.317], [4.841, 9.708, 18.002], [10.207, 9.892, 20.12], [0.567, 2.668, 16.226], [7.816, 1.146, 22.131], [3.09, 2.735, 17.072], [5.007, 1.142, 22.083], [10.206, 2.888, 20.115], [3.71, 9.892, 21.706], [3.81, 6.001, 16.186], [2.238, 9.891, 20.314], [7.487, 9.897, 20.318], [2.827, 7.984, 16.341], [1.122, 1.142, 20.596], [6.166, 4.588, 18.456], [1.124, 8.142, 20.599], [2.565, 8.143, 22.129], [2.565, 1.145, 22.122], [8.962, 2.892, 21.704], [1.124, 4.641, 20.597], [10.01, 2.872, 17.966], [5.858, 2.823, 16.433], [9.001, 8.179, 17.265], [6.375, 8.146, 20.606], [6.493, 6.492, 16.57], [10.234, 6.531, 17.954], [0.961, 4.509, 18.43], [4.958, 9.895, 20.123], [4.96, 6.389, 17.992], [2.327, 4.653, 16.863], [8.961, 9.894, 21.706], [7.818, 4.643, 22.133], [9.862, 1.431, 14.836], [10.259, 1.143, 22.076], [5.008, 4.644, 22.082], [2.236, 6.392, 20.315], [6.371, 1.145, 20.606], [6.362, -0.305, 16.666], [0.781, 1.195, 13.396], [3.71, 6.391, 21.707], [3.708, 2.892, 21.706], [10.106, 10.012, 17.946], [10.205, 6.391, 20.116], [5.008, 8.142, 22.079], [3.013, 9.98, 17.119], [2.565, 4.642, 22.128], [8.381, 0.129, 14.915], [5.402, 1.119, 18.528], [8.964, 6.393, 21.707], [7.818, 8.149, 22.133], [0.379, -0.017, 16.109], [4.803, 3.002, 18.093], [4.761, 8.353, 15.901], [4.957, 6.393, 20.122], [10.26, 4.64, 22.072], [4.957, 2.892, 20.124], [2.237, 2.894, 20.311], [10.26, 8.138, 22.075], [2.104, 4.876, 14.342], [0.726, 8.278, 18.507], [6.197, 8.192, 18.441], [3.22, 1.087, 14.895], [7.19, 8.373, 16.31], [3.641, 4.792, 18.338], [7.486, 6.396, 20.323], [6.835, 1.268, 15.503], [2.082, 1.106, 16.462], [0.982, 1.132, 18.442], [9.1, 4.744, 17.66], [8.389, 2.68, 15.617], [1.322, 6.448, 16.802], [7.202, 7.927, 14.412], [5.358, 6.622, 14.416], [1.0, 6.249, 12.414], [7.293, 4.454, 16.443], [3.817, 3.034, 13.254], [8.933, 1.157, 17.95], [3.612, 7.847, 18.249], [7.742, 8.454, 12.261], [8.711, 4.928, 13.433], [6.816, 5.018, 14.357]]}, "notes_on_the_results": {"known_limit": "Where our DFT code holds a lanthanide's 4f shell in the core, it uses pslibrary's PAW files with an added f projector. That projector was set by agreement with VASP, so a repeat in VASP isn't wholly independent. "}, "run_times": ["melt and quench of 2 cells with the learned potential PET-MAD, 64 runs (154 atoms): 2,453 to 8,651 s each on 4 vCPUs (AMD EPYC, Intel Xeon).", "r²SCAN relaxation in our DFT code, 128 runs (154 atoms): 119 to 1,497 s each on 16 vCPUs (AMD EPYC, Intel Xeon).", "HSE06 single point in our DFT code, 4 runs (154 atoms): 420 to 805 s each on 16 vCPUs (AMD EPYC, Intel Xeon)."]}